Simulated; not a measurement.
{"film": "amorphous In–Ga–Zn oxide (In:Ga:Zn = 1:3:6)", "defect": "an oxygen vacancy", "method": "Plane-wave PAW DFT in VASP 6.6.1, with the potentials In_d, Ga_d_GW, Zn, O and H, at 450 eV, in a periodic amorphous cell of about 72 metal atoms, made self-consistent at the one k-point (¼, ¼, ¼). Each run begins with a rough one in PBEsol, which in a charged cell gives a BRMIX warning, as it starts from neutral atoms. Every run is a single point at a structure that r²SCAN relaxed in our DFT code, in a cell that a learned potential had quenched. A defect's structure is a minimum from a search about one site. It needn't be the lowest there, nor its charge the stable one. The cell has one defect for about 100 O, and a uniform background cancels any charge. Its O are matched to the perfect film's by the least movement, which also names any vacant site, and a distance from the defect is from the nearest of that site and its H. r²SCAN and LAK are meta-GGAs, and HSE06 is a screened hybrid. A quadrupole coupling, as NMR sees it, is C_Q = eQV_zz/h, where V_zz is the largest principal value in size of the electric field gradient at the nucleus, with the atoms at rest and no spin. η is that tensor's asymmetry, from 0 to 1, and near 1 the sign of C_Q means little. Q is 2.85783 for ²H, −25.58 for ¹⁷O, 772 for ¹¹⁵In, 107 for ⁷¹Ga and 122 for ⁶⁷Zn, in mb (Pyykkö, Mol. Phys. 116, 1328, 2018), the last good to 8%. The cores are frozen, so their polarisation is left out. The atoms described are any H, any hydroxyl's O, the nearest metal to any H on metal and, where electrons are trapped, the nearby metal or pair of metals whose spheres gain most s electrons in r²SCAN. Beside an H, those must also match the metals that hold the electrons in our DFT code. If that leaves no O or no metal, the most changed one is added, which is that within 4 Å whose 1s level the defect moves most, up or down. In, Ga and Zn count as bonded to O within 2.65, 2.35 and 2.5 Å, and to H within 2.45, 2.2 and 2.25, and H to O within 1.3.", "film's_making": "The film is modelled by 8 cubic, periodic and stoichiometric cells of 154 atoms, with no surface and no hydrogen of their own. A learned potential cooled each from a melt, at 10 K/ps from 1,900 to 700 K, at no pressure. r²SCAN relaxed the cells to zero pressure, though a cube keeps a shear stress of about 1 GPa, and aged them: it put a vacancy (neutral, and +2) or a proton at each O, or a hydride beside each metal atom, relaxed, undid that and relaxed again, and kept any form that was over 0.04 eV lower with no O–O or metal–metal bond. A wider search can still find lower ones. A sputtered or ALD film isn't made so, and its structure may differ.", "known_errors": "Against PySCF's r²SCAN with all electrons in 11 small molecules, the gradients at In, Ga and Zn were on average 10 to 12% too small with the usual potentials, and 2 to 4% with semicore ones, which free the next s and p shells. With either they were about 4% too small at O, and 3% too large at H. In four cells of amorphous InGaZnO₄, semicore potentials raised In's by 10%, Ga's by 9% and Zn's by 4%. No value here is corrected for that. In five defects' cells with the usual potentials, a cutoff of 600 eV or four k-points moved an element's in r²SCAN by under 1% on average. No larger cell was tried, and no second code has repeated a film.", "lab_check": "Against seven measured couplings of Zn, Ga and O in crystalline oxides and hydroxides, r²SCAN's median miss was 20%, which misses our bar of 15%, LAK's 20% and HSE06's 18%. r²SCAN's were 20 to 26% too small at three Ga, 43% at the one Zn, and up to 17% too large at three O. With semicore potentials, which we tried afterwards, its median miss was 18%. We found none at In or H, or in a film.", "series": "Quadrupole couplings: oxygen vacancies in amorphous In–Ga–Zn oxide (In:Ga:Zn = 1:3:6)", "cell": {"name": "cell 6, site 112", "atoms_with_no_defect": "In7 Ga21 Zn42 O84", "side_Å": 12.43, "film's_density_g/cm³": 5.44}, "charge": "+2", "metals_about_the_vacant_site_in_the_perfect_film": "GaZn3", "atoms_within_4_Å_of_the_defect_or_described_below,_by_their_numbers_in_this_cell,_xyz_in_Å": "the vacant site: 0.00 0.00 0.00; O 143: 0.30 -1.56 -0.44; Zn 49: -1.13 0.93 1.38; Zn 51: -1.59 -0.98 -0.84; O 74: -1.95 0.86 -0.26; Ga 22: 1.97 -0.90 -0.01; O 148: 2.06 -0.08 -1.73; Zn 40: 0.49 -0.98 -2.54; Ga 7: 1.87 1.74 -1.51; O 94: 0.29 -1.96 2.24; O 123: 0.19 2.26 -1.96; O 120: 2.80 -0.16 1.40; O 138: -0.09 2.12 2.33; Zn 31: -1.41 2.67 -1.01; O 147: -1.48 -0.70 -2.78; O 99: 2.35 2.32 0.15; O 114: -2.16 -0.25 2.56; O 93: -2.32 -2.45 0.19; In 4: -0.22 -3.38 0.64; Ga 26: -0.80 -1.21 3.52; O 115: 3.10 -2.29 -0.72", "about_this_form": ["A wider search in r²SCAN has since found a lower form at this site and charge.", "The film doesn't go back once this defect is undone, so its changes include a lasting rearrangement."], "nuclei": [{"nucleus": "¹⁷O of atom 94", "is": "the most changed O within 4 Å", "neighbours_(and_how_many_O_each_metal_has)": "Ga at 1.84 Å (4 O), Zn at 1.93 Å (4 O), In at 2.21 Å (6 O)", "from_the_defect_Å": 3.0, "in_the_perfect_film": "Ga at 1.87 Å (4 O), Ga at 1.94 Å (4 O), Zn at 2.02 Å (4 O), In at 2.28 Å (6 O)", "moved_from_there_Å": 0.15, "in_the_perfect_film_in_r²SCAN": {"C_Q_MHz": -1.69, "η": 0.83}, "C_Q_MHz": {"r²SCAN": -3.67, "LAK": -3.46, "HSE06": -3.86}, "η": {"r²SCAN": 0.98, "LAK": 0.96, "HSE06": 0.95}}, {"nucleus": "⁶⁷Zn of atom 49", "is": "the most changed metal within 4 Å", "neighbours": "O at 1.84, 1.85 and 1.96 Å; nearest metal Zn at 2.96 Å", "from_the_defect_Å": 2.01, "in_the_perfect_film": "O at 1.93, 1.94, 1.94 and 2.02 Å; nearest metal Zn at 2.67 Å", "moved_from_there_Å": 0.15, "in_the_perfect_film_in_r²SCAN": {"C_Q_MHz": 15.4, "η": 0.93}, "C_Q_MHz": {"r²SCAN": 54.4, "LAK": 55.2, "HSE06": 55.2}, "η": {"r²SCAN": 0.52, "LAK": 0.5, "HSE06": 0.56}}], "other_atoms_within_4_Å": {"columns": "the atom (and its neighbours), its distance from the defect in Å, C_Q in MHz in the perfect film in r²SCAN, the same here in r²SCAN, LAK and HSE06, and η here in r²SCAN", "rows": ["O 143 (InGaZn2, was InGa2Zn) 1.65 2.78 3.94 3.77 4.06 0.81", "Zn 51 (4 O) 2.05 21.3 -17.6 -17.8 -18.3 0.93", "O 74 (Zn4) 2.15 -1.26 2.19 2.09 2.24 0.25", "Ga 22 (4 O) 2.17 24.4 -28.4 -28.6 -29.9 0.47", "O 148 (Ga2Zn2, was GaZn2) 2.69 4.88 2.37 2.26 2.46 0.85", "Zn 40 (4 O, was 5 O) 2.76 18.0 21.3 21.8 21.8 0.39", "Ga 7 (4 O) 2.97 18.3 5.4 5.6 5.9 0.87", "O 123 (GaZn2) 3.00 -4.59 -4.21 -3.90 -4.43 0.92", "O 120 (GaZn2) 3.13 5.16 -5.50 -5.25 -5.67 0.99", "O 138 (Ga2Zn, was Ga2Zn2) 3.15 -2.65 4.37 4.07 4.50 0.41", "Zn 31 (4 O) 3.18 -11.8 -19.0 -19.2 -19.8 0.57", "O 147 (GaZn3) 3.22 5.78 6.00 5.60 6.23 0.66", "O 99 (GaZn2) 3.31 -3.16 -4.55 -4.28 4.77 1.00", "O 114 (Ga2Zn2) 3.36 -1.68 -2.71 -2.63 -2.84 0.78", "O 93 (In2Zn2) 3.38 -1.68 1.38 1.23 1.38 0.71", "In 4 (6 O) 3.45 -125 234 233 247 0.31", "Ga 26 (4 O) 3.81 -19.4 19.3 19.3 20.0 0.55", "O 115 (Ga2Zn2, was GaZn3) 3.92 3.28 1.94 1.87 1.97 0.70"]}, "run_times": ["r²SCAN ground state, with core levels and field gradients, in VASP, 2 runs (153 to 154 atoms): 434 to 523 s each on 16 vCPUs (AMD EPYC, Intel Xeon).", "LAK ground state, with core levels and field gradients, in VASP (153 atoms): 736 s on 16 vCPUs (Intel Xeon).", "HSE06 ground state, with core levels and field gradients, in VASP (153 atoms): 2,701 s on 16 vCPUs (AMD EPYC)."]}